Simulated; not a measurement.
{"formula": "AgTeO2(NO3)", "space_group": "Pbcn", "property": "large polarons", "method": {"name": "r²SCAN, by Fröhlich's model and Feynman's solution of it, from the band masses, the Born charges and the vibrations at Γ", "program": "dft", "known_error": "In our tests on six simple semiconductors and halides, the electrons' coupling lay within 20% of the value that follows from measurements in five (listed by Devreese, arXiv:cond-mat/0004497) and was half of it in CuCl (whose measured phonon we took from memory), and holes, edges of d or f bands and compounds of Pb, Bi or Po weren't tested."}, "notes": ["Spin–orbit coupling is left out. Where an edge is made of the levels of Te, other than s levels, it can change that carrier's mass severalfold, and the other values change with the mass.", "Masses are in electron masses, at the polar phonons' energy from each band edge, and α is the Fröhlich coupling. The model leaves out short-range forces, which can trap a carrier whatever its α.", "Here k is in the reciprocal vectors of the cell that is given.", "The remaining notes are on the crystal's structure and ground state.", "r²SCAN puts Cu's and Ag's filled d levels too high, so such a compound's gap is typically 0.8 to 1.5 eV too narrow, and can close."], "caution": "Some of these results are doubtful; see the notes after them.", "values": {"electron_frohlich_coupling": null, "electron_polaron_binding_meV": null, "electron_polaron_mass_m_e": null, "hole_frohlich_coupling": null, "hole_polaron_binding_meV": null, "hole_polaron_mass_m_e": null, "mean_longitudinal_polar_phonon_meV": null}, "structure": {"cell": {"a": 5.561, "b": 14.187, "c": 5.316}, "sites": [["Ag", "4c", 0, 0.1168, 0.25], ["N", "4c", 0, 0.7567, 0.25], ["Te", "4c", 0, 0.4381, 0.25], ["O", "4c", 0, 0.846, 0.25], ["O", "8d", 0.144, 0.2864, 0.6113], ["O", "8d", 0.2056, 0.4772, 0.9369]], "relaxed_in": "r²SCAN", "starting_structure": "a measured one from the Crystallography Open Database"}, "ground_state": {"method": "r²SCAN", "program": "dft", "energy_above_hull_meV_per_atom": 15, "magnetic_order": "none"}, "notes_on_the_results": {"notes": ["A polar vibration is so soft that the coupling depends on small errors in the forces. The lowest polar one lies at 19 cm⁻¹, and its kinetic energy is 53% Te, 29% Ag and 17% O. Adding (2.5 meV)² to the square of each vibration's energy changes the coupling by more than our limit of 8%.", "ε∞ is 4.03 and ε₀ is 13.8, and 1/ε∞ − 1/ε₀, as a mean over directions, is 0.173. The longitudinal polar modes that screen most lie between 8 and 86 meV. One mean stands for them only roughly. Of all this, only ε∞ counts as a value.", "Electrons, at a point near k = (0.43, 0, 0): the conductivity mass is 1.5, and α uses ⟨√m⟩² = 2.2, over 2 bands. Summed over the polar modes, α is 6.14, and with a mean phonon of 30 meV the length √(ħ/2mω) is 7.7 Å. The polaron is bound by 206 meV, and its mass is 82. With the band's anisotropy, the coupling is taken to add to the polaron's mass as α = 8.82 would in a round band. The bands' mixing, which is left out, would make the polaron heavier. By direction and band, the masses run from about 0.59 to 17 or more, so one mass stands for them only roughly. The polaron's binding and mass are unsure, since so strongly coupled a carrier may well trap itself and hop, which a large polaron's model doesn't describe. None of these numbers for the electrons counts as a value, since they rest on that soft vibration.", "Holes, at the zone-boundary point k = (0.5, 0, 0): their bands are flat in some direction, so they have no mass, and the model doesn't apply.", "The lowest vibration at Γ, at 19 cm⁻¹, is too near zero to tell whether the crystal would distort."]}, "run_times": {"this_property": ["r²SCAN DFPT Γ-point phonons, permittivity and Born charges with their ground state (32 atoms, 40 k-points, further k-points of its own for the field's response): 2.2 min on 16 vCPUs (Intel Xeon).", "r²SCAN single point with band energies, 2 runs (32 atoms, 24 k-points): 30 s (bands at 56 k-points) and 33 s (bands at 99 k-points) on 16 vCPUs (Intel Xeon).", "r²SCAN single point with band energies (32 atoms, 24 k-points, bands at 1 k-point): 25 s on 4 vCPUs (Intel Xeon).", "Together these used 54 vCPU-minutes."]}}